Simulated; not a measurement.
{"subject": "A step of wet etching: the Si–N bond of Si(NH₂)(OH)₂–NHSiH₃, attacked in water by HF with H₃PO₄, with 3 further water molecules", "context": "The cluster is a free molecule that stands for one site of silicon nitride, with no lattice to hold it. The etchant is met in hot phosphoric acid with a fluoride. Clusters and etchants are crossed systematically, so this needn't be a workable etch, and one step's rate isn't a film's etch rate.", "cluster_smiles": "N[Si:1](O)(O)[NH:2][SiH3]", "etchant_smiles": "[FH:3].OP(O)(O)=O", "numbered_atoms": "1 is the centre, 2 leaves it, and 3 or an atom like it attacks. Protons on N, O, S and halogens are free to move, so the names are of the starting forms.", "total_charge": 0, "method": {"search": "A learned potential (OrbMol-v2), with a correction for the solvent that we fitted to DFT, searched at random for the complexes, intermediates and saddles, with protons passing directly or by way of the other molecules. It kept only paths on which the named etchant breaks the named bond, though a water may bind the centre too, and which leave the cluster's other bonds whole. So an attack by another of the molecules, on another bond or on a capping group may be faster. Most of that search ran on a quicker network that we taught to copy the potential, which then refined the lowest. All structures are closed shells, so no path by way of radicals, or of the solid's own electrons and holes, was searched.", "structures_and_vibrations": "B3LYP-D4 in PySCF, in a C-PCM continuum of water with SMD's radii (but at least 2 Å for metals), then converged the lowest candidates, followed each saddle downhill to both its ends by relaxations in short steps, and gave the vibrations, by differences of its forces. Its basis is def2-SVP on H to F, and def2-TZVP on heavier atoms without the main groups' f functions, with diffuse functions on N, chalcogens and halogens. Every structure, vibration and energy here is from DFT or beyond. ", "energies": "Final energies are single points by PySCF, in the def2-TZVPD basis with density fitting, in SMD's continuum of water at 25 °C, with SMD18's radii for Br and I and at least 2 Å for each metal. Elements past Kr have def2's scalar-relativistic core potentials, and there is no other relativity, no spin–orbit coupling and no counterpoise correction. The second continuum is C-PCM, with 1.2 times the van der Waals radii (1.32 Å for H, and at least 2.4 Å for metals) and no surface tensions. The values in a vacuum are on the same structures. There most ions with two or more negative charges don't bind their last electrons, which only the basis holds in. CCSD(T) is a composite estimate of its basis limit in a vacuum, with ωB97M-V's solvation energy added: Hartree–Fock in quadruple zeta, MP2's correlation extrapolated from triple and quadruple zeta (both by PySCF), and Psi4's DLPNO-CCSD(T) less its local MP2 in triple zeta, with its normal cut-offs, but for a tight one on pairs and looser ones on triples. The bases are jun-cc-pV(n+d)Z for H, B to F and Al to Cl, cc-pwCVnZ for the d block, and aug-cc-pwCVnZ less its highest diffuse shell for the heavier p block, with core potentials from Cu on. The d block's outer cores and the heavier p block's d shells are correlated, and other cores are frozen. On 14 small reactions of ours, the local approximation was 0.014 eV (0.6% of their mean size) from canonical CCSD(T) on average, and at most 0.04 eV (3%), and bound every complex a little too weakly.", "charges_and_bond_orders": "Charges, Wiberg's bond orders (both in intrinsic atomic orbitals) and frontier levels are ωB97M-V's in SMD. Atoms are numbered by their lines in that point's own structure, and angles are in degrees.", "free_energies": "A free energy adds to each method's energy the zero-point and thermal terms of a rigid rotor and harmonic oscillator, with Grimme's free-rotor entropy for soft modes, at 1 mol/L. Each state is the lowest arrangement that was found for it, with no symmetry number or entropy of conformers, so values are for one bond. Changes of conformer and of hydrogen bonds, the moves of protons away from an intermediate's centre or within the reactants' and products' complexes, and a metal's uptake of water are all taken to be fast.", "barriers_and_rates": "The barrier is the largest rise in free energy along the path, from the separate reactants, their complex, or any intermediate that is reached before that rise's top. B3LYP-D4, with estimated thermal terms, judges which minima off the path are so reached. But where such a minimum seemed deep enough to raise the barrier, and its way in lay within about 30 kJ/mol of that top, ωB97M-V at 25 °C settles it for all methods. Every method's barrier is along the path that is lowest by ωB97M-V, which needn't be its own lowest. Rates are Eyring's, with no tunnelling or recrossing. The continuum is that of pure water at 25 °C at every temperature, which is a rough stand-in for a hot or concentrated bath, and its own entropy is counted in the energy. Bringing molecules together costs a gas's entropy here, so a barrier from the separate reactants probably grows too fast with temperature, by roughly 15 kJ/mol in 100 K, and these rates give no reliable activation energy."}, "known_errors": "These calculations missed their check against measurements, in every method. On 31 measured rates of molecules in water, ωB97M-V's barriers are 13 kJ/mol (17%) off on average, which is over a hundredfold in rate. It orders 49 of 53 clearly different pairs of molecules' rates rightly, but its differences are about as far off as the measured ones are large. Against 19 etch rates of Si, Ge and their compounds, each taken as one site's barrier, it's 27 kJ/mol (30%) off, and orders only 16 of 21 clear pairs rightly, so it doesn't predict selectivities. Its 22 activation energies are 30 kJ/mol (51%) too low on average. No molecule tested an oxidation, fluoride's attack on Si, or any bond of Si or Ge but Si–O, and nothing tested HfO₂, ZrO₂, a low-k film or any III–V compound but AlN. For Si–N bonds, ωB97M-V's barriers are 38 kJ/mol (40%) too low on average against six etch rates of silicon nitride, and they wrongly make it faster than silica in dilute HF. In our own tests, three new searches in place of the one, with an earlier and less thorough way of following them up, moved 102 barriers by 4 kJ/mol (6%) on average, 13 of them by over 10, and by at most 26. Converging and vibrating the structures again in a triple-zeta basis on every atom moved 21 smaller cases' barriers by 1.2 kJ/mol (1.4%) on average, and by at most 4. The forces leave out the grid's response. Adding it, on a finer grid, moved 34 structures' free energies by 0.3 kJ/mol on average (0.4% of a typical barrier), and by at most 3.", "separate_reactants": {"about": "The zero of every level is the cluster alone at 1 mol/L, and the etchant together with its waters at 1 mol/L, each in the continuum. That leaves out the coming together of HF and H₃PO₄ from a dilute bath, whose free energy is +3 kJ/mol by ωB97M-V at 1 mol/L, from three waters round each.", "cluster": {"centre": "Si2", "centre's_charge": 1.86, "centre's_neighbours": [{"atoms": "Si2–N5", "group": "NH(Si), which leaves", "length_ang": 1.712, "bond_order": 0.77, "charge": -1.21, "hydrogen_bonds_accepted": 0}, {"atoms": "Si2–N1", "group": "NH₂", "length_ang": 1.702, "bond_order": 0.82, "charge": -1.06, "hydrogen_bonds_accepted": 0, "angle_from_the_leaving_atom": 106}, {"atoms": "Si2–O3", "group": "OH", "length_ang": 1.654, "bond_order": 0.73, "charge": -0.92, "hydrogen_bonds_accepted": 0, "angle_from_the_leaving_atom": 109}, {"atoms": "Si2–O4", "group": "OH", "length_ang": 1.652, "bond_order": 0.73, "charge": -0.92, "hydrogen_bonds_accepted": 0, "angle_from_the_leaving_atom": 116}], "highest_filled_eV": -9.801, "lowest_empty_eV": 0.714}, "etchant_with_its_waters": {"molecules": "H₃PO₄ + HF + 3 H₂O", "highest_filled_eV": -11.449}}, "mechanism": "associative: the centre takes a new group, and the bond breaks afterwards", "lowest_path_found": [{"point": "the reactants' complex", "molecules": "Si₂H₉N₂O₂⁺ + H₃PO₄ + F⁻ + 3 H₂O", "free_energy_at_25_C_kJ_per_mol": {"ωB97M-V": -9.1, "PBE0-D3(BJ)": -21.0, "r²SCAN-D4": -23.9, "LC-ωPBE-D3(BJ)": -13.7, "ωB97M-V in C-PCM": -10.1}, "energy_without_thermal_terms_by_ωB97M-V_kJ_per_mol": -80.8, "centre": "Si2", "centre's_charge": 1.89, "centre's_neighbours": [{"atoms": "Si2–N5", "group": "NH(Si), which leaves", "length_ang": 1.691, "bond_order": 0.83, "charge": -1.2, "hydrogen_bonds_accepted": 0}, {"atoms": "Si2–N1", "group": "NH₃", "length_ang": 1.834, "bond_order": 0.54, "charge": -0.81, "hydrogen_bonds_accepted": 0, "angle_from_the_leaving_atom": 109}, {"atoms": "Si2–O3", "group": "OH", "length_ang": 1.618, "bond_order": 0.8, "charge": -0.91, "hydrogen_bonds_accepted": 1, "angle_from_the_leaving_atom": 114}, {"atoms": "Si2–O4", "group": "OH", "length_ang": 1.617, "bond_order": 0.82, "charge": -0.92, "hydrogen_bonds_accepted": 0, "angle_from_the_leaving_atom": 110}]}, {"point": "saddle 1", "what": "Between the two ends of its descents, Si2–O12 forms.", "unstable_mode_per_cm": "64i", "that_mode_mostly_changes": ["Si2–O12"], "free_energy_at_25_C_kJ_per_mol": {"ωB97M-V": 10.8, "PBE0-D3(BJ)": 8.4, "r²SCAN-D4": 2.9, "LC-ωPBE-D3(BJ)": 7.5, "ωB97M-V in C-PCM": 18.3}, "energy_without_thermal_terms_by_ωB97M-V_kJ_per_mol": -56.7, "centre": "Si2", "centre's_charge": 1.87, "centre's_neighbours": [{"atoms": "Si2–N5", "group": "NH(Si), which leaves", "length_ang": 1.703, "bond_order": 0.8, "charge": -1.19, "hydrogen_bonds_accepted": 1}, {"atoms": "Si2–N1", "group": "NH₃", "length_ang": 1.844, "bond_order": 0.55, "charge": -0.78, "hydrogen_bonds_accepted": 0, "angle_from_the_leaving_atom": 105}, {"atoms": "Si2–O3", "group": "OH", "length_ang": 1.626, "bond_order": 0.79, "charge": -0.91, "hydrogen_bonds_accepted": 0, "angle_from_the_leaving_atom": 115}, {"atoms": "Si2–O4", "group": "OH", "length_ang": 1.621, "bond_order": 0.8, "charge": -0.9, "hydrogen_bonds_accepted": 1, "angle_from_the_leaving_atom": 117}, {"atoms": "Si2–O12", "group": "O(P)", "length_ang": 2.791, "bond_order": 0.07, "charge": -1.06, "hydrogen_bonds_accepted": 0, "angle_from_the_leaving_atom": 82}]}, {"point": "intermediate 1", "what": "an adduct", "molecules": "Si₂H₁₁PN₂O₆ + HF + 3 H₂O", "free_energy_at_25_C_kJ_per_mol": {"ωB97M-V": -16.0, "PBE0-D3(BJ)": -15.3, "r²SCAN-D4": -20.3, "LC-ωPBE-D3(BJ)": -19.3, "ωB97M-V in C-PCM": -5.5}, "energy_without_thermal_terms_by_ωB97M-V_kJ_per_mol": -105.0, "centre": "Si2", "centre's_charge": 1.8, "centre's_neighbours": [{"atoms": "Si2–N5", "group": "NH(Si), which leaves", "length_ang": 1.719, "bond_order": 0.79, "charge": -1.18, "hydrogen_bonds_accepted": 0}, {"atoms": "Si2–N1", "group": "NH₃", "length_ang": 1.979, "bond_order": 0.43, "charge": -0.76, "hydrogen_bonds_accepted": 0, "angle_from_the_leaving_atom": 90}, {"atoms": "Si2–O3", "group": "OH", "length_ang": 1.682, "bond_order": 0.67, "charge": -0.88, "hydrogen_bonds_accepted": 2, "angle_from_the_leaving_atom": 121}, {"atoms": "Si2–O4", "group": "OH", "length_ang": 1.679, "bond_order": 0.69, "charge": -0.89, "hydrogen_bonds_accepted": 1, "angle_from_the_leaving_atom": 123}, {"atoms": "Si2–O12", "group": "O(P)", "length_ang": 1.797, "bond_order": 0.49, "charge": -0.97, "hydrogen_bonds_accepted": 0, "angle_from_the_leaving_atom": 90}]}, {"point": "saddle 2", "what": "Between the two ends of its descents, H33 moves from O14 to N5.", "unstable_mode_per_cm": "866i", "that_mode_mostly_changes": ["N5–H33", "O14–H33"], "free_energy_at_25_C_kJ_per_mol": {"ωB97M-V": -0.4, "PBE0-D3(BJ)": -11.0, "r²SCAN-D4": -17.1, "LC-ωPBE-D3(BJ)": -13.8, "ωB97M-V in C-PCM": 6.6}, "energy_without_thermal_terms_by_ωB97M-V_kJ_per_mol": -72.6, "centre": "Si2", "centre's_charge": 1.83, "centre's_neighbours": [{"atoms": "Si2–N5", "group": "NH(Si), which leaves", "length_ang": 1.803, "bond_order": 0.61, "charge": -1.08, "hydrogen_bonds_accepted": 1}, {"atoms": "Si2–N1", "group": "NH₃", "length_ang": 1.973, "bond_order": 0.43, "charge": -0.77, "hydrogen_bonds_accepted": 0, "angle_from_the_leaving_atom": 90}, {"atoms": "Si2–O3", "group": "OH", "length_ang": 1.664, "bond_order": 0.72, "charge": -0.91, "hydrogen_bonds_accepted": 0, "angle_from_the_leaving_atom": 117}, {"atoms": "Si2–O4", "group": "OH", "length_ang": 1.64, "bond_order": 0.79, "charge": -0.92, "hydrogen_bonds_accepted": 0, "angle_from_the_leaving_atom": 117}, {"atoms": "Si2–O12", "group": "O(P)", "length_ang": 1.781, "bond_order": 0.51, "charge": -0.97, "hydrogen_bonds_accepted": 0, "angle_from_the_leaving_atom": 91}], "other_changing_bonds": [{"atoms": "N5–H33", "length_ang": 1.343, "bond_order": 0.38}, {"atoms": "O14–H33", "length_ang": 1.184, "bond_order": 0.46}]}, {"point": "intermediate 2", "what": "an adduct", "molecules": "Si₂H₁₁PN₂O₆ + HF + 3 H₂O", "free_energy_at_25_C_kJ_per_mol": {"ωB97M-V": -39.5, "PBE0-D3(BJ)": -40.2, "r²SCAN-D4": -44.4, "LC-ωPBE-D3(BJ)": -46.7, "ωB97M-V in C-PCM": -28.9}, "energy_without_thermal_terms_by_ωB97M-V_kJ_per_mol": -115.4, "centre": "Si2", "centre's_charge": 1.84, "centre's_neighbours": [{"atoms": "Si2–N5", "group": "NH₂(Si), which leaves", "length_ang": 1.963, "bond_order": 0.44, "charge": -0.93, "hydrogen_bonds_accepted": 0}, {"atoms": "Si2–N1", "group": "NH₃", "length_ang": 1.951, "bond_order": 0.47, "charge": -0.76, "hydrogen_bonds_accepted": 0, "angle_from_the_leaving_atom": 178}, {"atoms": "Si2–O3", "group": "OH", "length_ang": 1.65, "bond_order": 0.74, "charge": -0.9, "hydrogen_bonds_accepted": 1, "angle_from_the_leaving_atom": 88}, {"atoms": "Si2–O4", "group": "OH", "length_ang": 1.639, "bond_order": 0.77, "charge": -0.91, "hydrogen_bonds_accepted": 0, "angle_from_the_leaving_atom": 87}, {"atoms": "Si2–O12", "group": "O(P)", "length_ang": 1.673, "bond_order": 0.63, "charge": -0.99, "hydrogen_bonds_accepted": 0, "angle_from_the_leaving_atom": 88}]}, {"point": "saddle 3", "what": "Between the two ends of its descents, Si2–F7 forms and H24 moves from F7 to O10.", "unstable_mode_per_cm": "243i", "that_mode_mostly_changes": ["F7–H24", "O10–H24", "Si2–F7"], "free_energy_at_25_C_kJ_per_mol": {"ωB97M-V": -7.0, "PBE0-D3(BJ)": 1.8, "r²SCAN-D4": -7.6, "LC-ωPBE-D3(BJ)": -10.4, "ωB97M-V in C-PCM": 1.5}, "energy_without_thermal_terms_by_ωB97M-V_kJ_per_mol": -76.0, "centre": "Si2", "centre's_charge": 1.82, "centre's_neighbours": [{"atoms": "Si2–N5", "group": "NH₂(Si), which leaves", "length_ang": 1.935, "bond_order": 0.48, "charge": -0.93, "hydrogen_bonds_accepted": 0}, {"atoms": "Si2–N1", "group": "NH₃", "length_ang": 1.93, "bond_order": 0.47, "charge": -0.75, "hydrogen_bonds_accepted": 0, "angle_from_the_leaving_atom": 164}, {"atoms": "Si2–O3", "group": "OH", "length_ang": 1.669, "bond_order": 0.73, "charge": -0.93, "hydrogen_bonds_accepted": 0, "angle_from_the_leaving_atom": 93}, {"atoms": "Si2–O4", "group": "OH", "length_ang": 1.668, "bond_order": 0.68, "charge": -0.94, "hydrogen_bonds_accepted": 0, "angle_from_the_leaving_atom": 99}, {"atoms": "Si2–F7", "group": "F", "length_ang": 2.466, "bond_order": 0.13, "charge": -0.64, "hydrogen_bonds_accepted": 1, "angle_from_the_leaving_atom": 84}, {"atoms": "Si2–O12", "group": "O(P)", "length_ang": 1.717, "bond_order": 0.57, "charge": -0.99, "hydrogen_bonds_accepted": 0, "angle_from_the_leaving_atom": 85}], "other_changing_bonds": [{"atoms": "F7–H24", "length_ang": 1.187, "bond_order": 0.36}, {"atoms": "O10–H24", "length_ang": 1.166, "bond_order": 0.46}]}, {"point": "intermediate 3", "what": "an adduct", "molecules": "Si₂H₁₂PN₂O₆F + 3 H₂O", "free_energy_at_25_C_kJ_per_mol": {"ωB97M-V": -69.1, "PBE0-D3(BJ)": -64.5, "r²SCAN-D4": -71.3, "LC-ωPBE-D3(BJ)": -74.5, "ωB97M-V in C-PCM": -73.0}, "energy_without_thermal_terms_by_ωB97M-V_kJ_per_mol": -159.6, "centre": "Si2", "centre's_charge": 1.83, "centre's_neighbours": [{"atoms": "Si2–N5", "group": "NH₂(Si), which leaves", "length_ang": 1.978, "bond_order": 0.44, "charge": -0.93, "hydrogen_bonds_accepted": 0}, {"atoms": "Si2–N1", "group": "NH₃", "length_ang": 1.95, "bond_order": 0.46, "charge": -0.76, "hydrogen_bonds_accepted": 0, "angle_from_the_leaving_atom": 85}, {"atoms": "Si2–O3", "group": "OH", "length_ang": 1.754, "bond_order": 0.56, "charge": -0.85, "hydrogen_bonds_accepted": 1, "angle_from_the_leaving_atom": 88}, {"atoms": "Si2–O4", "group": "OH", "length_ang": 1.736, "bond_order": 0.6, "charge": -0.88, "hydrogen_bonds_accepted": 1, "angle_from_the_leaving_atom": 175}, {"atoms": "Si2–F7", "group": "F", "length_ang": 1.701, "bond_order": 0.51, "charge": -0.64, "hydrogen_bonds_accepted": 0, "angle_from_the_leaving_atom": 87}, {"atoms": "Si2–O12", "group": "O(P)", "length_ang": 1.771, "bond_order": 0.51, "charge": -0.99, "hydrogen_bonds_accepted": 0, "angle_from_the_leaving_atom": 88}]}, {"point": "saddle 4", "what": "Between the two ends of its descents, H24 moves from O13 to O14, H30 moves from O14 to O12 and H31 moves from O8 to O13.", "unstable_mode_per_cm": "554i", "that_mode_mostly_changes": ["O14–H30", "O12–H30"], "free_energy_at_25_C_kJ_per_mol": {"ωB97M-V": -22.0, "PBE0-D3(BJ)": -18.1, "r²SCAN-D4": -30.9, "LC-ωPBE-D3(BJ)": -26.0, "ωB97M-V in C-PCM": -7.5}, "energy_without_thermal_terms_by_ωB97M-V_kJ_per_mol": -102.8, "centre": "Si2", "centre's_charge": 1.84, "centre's_neighbours": [{"atoms": "Si2–N5", "group": "NH₂(Si), which leaves", "length_ang": 1.946, "bond_order": 0.46, "charge": -0.93, "hydrogen_bonds_accepted": 0}, {"atoms": "Si2–N1", "group": "NH₃", "length_ang": 1.945, "bond_order": 0.46, "charge": -0.75, "hydrogen_bonds_accepted": 0, "angle_from_the_leaving_atom": 169}, {"atoms": "Si2–O3", "group": "OH", "length_ang": 1.691, "bond_order": 0.66, "charge": -0.97, "hydrogen_bonds_accepted": 0, "angle_from_the_leaving_atom": 94}, {"atoms": "Si2–O4", "group": "OH", "length_ang": 1.707, "bond_order": 0.62, "charge": -0.93, "hydrogen_bonds_accepted": 0, "angle_from_the_leaving_atom": 95}, {"atoms": "Si2–F7", "group": "F", "length_ang": 1.692, "bond_order": 0.5, "charge": -0.64, "hydrogen_bonds_accepted": 0, "angle_from_the_leaving_atom": 87}, {"atoms": "Si2–O12", "group": "OH(P)", "length_ang": 1.995, "bond_order": 0.35, "charge": -0.87, "hydrogen_bonds_accepted": 0, "angle_from_the_leaving_atom": 85}], "other_changing_bonds": [{"atoms": "O12–H30", "length_ang": 1.175, "bond_order": 0.45}, {"atoms": "O13–H24", "length_ang": 1.621, "bond_order": 0.15}, {"atoms": "O14–H30", "length_ang": 1.251, "bond_order": 0.38}], "other_imaginary_modes_counted_as_real_per_cm": ["11i"]}, {"point": "intermediate 4", "what": "an adduct", "molecules": "Si₂H₁₂PN₂O₆F + 3 H₂O", "free_energy_at_25_C_kJ_per_mol": {"ωB97M-V": -23.7, "PBE0-D3(BJ)": -16.3, "r²SCAN-D4": -26.7, "LC-ωPBE-D3(BJ)": -23.7, "ωB97M-V in C-PCM": -12.7}, "energy_without_thermal_terms_by_ωB97M-V_kJ_per_mol": -106.5, "centre": "Si2", "centre's_charge": 1.86, "centre's_neighbours": [{"atoms": "Si2–N5", "group": "NH₂(Si), which leaves", "length_ang": 1.934, "bond_order": 0.48, "charge": -0.93, "hydrogen_bonds_accepted": 0}, {"atoms": "Si2–N1", "group": "NH₃", "length_ang": 1.933, "bond_order": 0.47, "charge": -0.75, "hydrogen_bonds_accepted": 0, "angle_from_the_leaving_atom": 164}, {"atoms": "Si2–O3", "group": "OH", "length_ang": 1.675, "bond_order": 0.69, "charge": -0.96, "hydrogen_bonds_accepted": 0, "angle_from_the_leaving_atom": 93}, {"atoms": "Si2–O4", "group": "OH", "length_ang": 1.678, "bond_order": 0.66, "charge": -0.92, "hydrogen_bonds_accepted": 0, "angle_from_the_leaving_atom": 99}, {"atoms": "Si2–F7", "group": "F", "length_ang": 1.672, "bond_order": 0.53, "charge": -0.62, "hydrogen_bonds_accepted": 0, "angle_from_the_leaving_atom": 86}, {"atoms": "Si2–O12", "group": "OH(P)", "length_ang": 2.282, "bond_order": 0.21, "charge": -0.84, "hydrogen_bonds_accepted": 0, "angle_from_the_leaving_atom": 82}]}, {"point": "saddle 5", "what": "Between the two ends of its descents, Si2–O12 breaks.", "unstable_mode_per_cm": "72i", "that_mode_mostly_changes": ["Si2–O12"], "free_energy_at_25_C_kJ_per_mol": {"ωB97M-V": -13.4, "PBE0-D3(BJ)": -10.0, "r²SCAN-D4": -17.2, "LC-ωPBE-D3(BJ)": -13.2, "ωB97M-V in C-PCM": -7.5}, "energy_without_thermal_terms_by_ωB97M-V_kJ_per_mol": -91.1, "centre": "Si2", "centre's_charge": 1.9, "centre's_neighbours": [{"atoms": "Si2–N5", "group": "NH₂(Si), which leaves", "length_ang": 1.951, "bond_order": 0.47, "charge": -0.94, "hydrogen_bonds_accepted": 0}, {"atoms": "Si2–N1", "group": "NH₃", "length_ang": 1.92, "bond_order": 0.49, "charge": -0.77, "hydrogen_bonds_accepted": 0, "angle_from_the_leaving_atom": 160}, {"atoms": "Si2–O3", "group": "OH", "length_ang": 1.666, "bond_order": 0.71, "charge": -0.93, "hydrogen_bonds_accepted": 0, "angle_from_the_leaving_atom": 91}, {"atoms": "Si2–O4", "group": "OH", "length_ang": 1.644, "bond_order": 0.72, "charge": -0.91, "hydrogen_bonds_accepted": 0, "angle_from_the_leaving_atom": 99}, {"atoms": "Si2–F7", "group": "F", "length_ang": 1.652, "bond_order": 0.57, "charge": -0.6, "hydrogen_bonds_accepted": 0, "angle_from_the_leaving_atom": 84}, {"atoms": "Si2–O12", "group": "OH(P)", "length_ang": 3.068, "bond_order": 0.03, "charge": -0.88, "hydrogen_bonds_accepted": 1, "angle_from_the_leaving_atom": 80}], "other_imaginary_modes_counted_as_real_per_cm": ["9i"]}, {"point": "intermediate 5", "what": "an adduct", "molecules": "Si₂H₁₀N₂O₂F⁺ + H₂PO₄⁻ + 3 H₂O", "free_energy_at_25_C_kJ_per_mol": {"ωB97M-V": -58.8, "PBE0-D3(BJ)": -56.7, "r²SCAN-D4": -66.0, "LC-ωPBE-D3(BJ)": -59.9, "ωB97M-V in C-PCM": -54.4}, "energy_without_thermal_terms_by_ωB97M-V_kJ_per_mol": -146.1, "centre": "Si2", "centre's_charge": 1.88, "centre's_neighbours": [{"atoms": "Si2–N5", "group": "NH₂(Si), which leaves", "length_ang": 1.945, "bond_order": 0.48, "charge": -0.94, "hydrogen_bonds_accepted": 0}, {"atoms": "Si2–N1", "group": "NH₃", "length_ang": 1.936, "bond_order": 0.46, "charge": -0.76, "hydrogen_bonds_accepted": 0, "angle_from_the_leaving_atom": 173}, {"atoms": "Si2–O3", "group": "OH", "length_ang": 1.647, "bond_order": 0.74, "charge": -0.91, "hydrogen_bonds_accepted": 1, "angle_from_the_leaving_atom": 94}, {"atoms": "Si2–O4", "group": "OH", "length_ang": 1.636, "bond_order": 0.77, "charge": -0.93, "hydrogen_bonds_accepted": 0, "angle_from_the_leaving_atom": 95}, {"atoms": "Si2–F7", "group": "F", "length_ang": 1.644, "bond_order": 0.57, "charge": -0.59, "hydrogen_bonds_accepted": 0, "angle_from_the_leaving_atom": 87}]}, {"point": "held point 1", "what": "No lower saddle was found for this part, in which Si2–N5 breaks. In its place this is the structure relaxed with Si2–N5 held apart, from which DFT falls to the bonded side when it's let go.", "force_left_on_that_bond_eV_per_ang": 0.06, "free_energy_at_25_C_kJ_per_mol": {"ωB97M-V": -33.8, "PBE0-D3(BJ)": -34.6, "r²SCAN-D4": -46.4, "LC-ωPBE-D3(BJ)": -31.0, "ωB97M-V in C-PCM": -30.8}, "energy_without_thermal_terms_by_ωB97M-V_kJ_per_mol": -104.4, "centre": "Si2", "centre's_charge": 1.98, "centre's_neighbours": [{"atoms": "Si2–N5", "group": "NH₂(Si), which leaves", "length_ang": 3.418, "bond_order": 0, "charge": -1.03, "hydrogen_bonds_accepted": 0}, {"atoms": "Si2–N1", "group": "NH₃", "length_ang": 1.818, "bond_order": 0.56, "charge": -0.81, "hydrogen_bonds_accepted": 0, "angle_from_the_leaving_atom": 175}, {"atoms": "Si2–O3", "group": "OH", "length_ang": 1.589, "bond_order": 0.86, "charge": -0.93, "hydrogen_bonds_accepted": 0, "angle_from_the_leaving_atom": 77}, {"atoms": "Si2–O4", "group": "OH", "length_ang": 1.592, "bond_order": 0.86, "charge": -0.94, "hydrogen_bonds_accepted": 0, "angle_from_the_leaving_atom": 70}, {"atoms": "Si2–F7", "group": "F", "length_ang": 1.602, "bond_order": 0.63, "charge": -0.58, "hydrogen_bonds_accepted": 0, "angle_from_the_leaving_atom": 83}]}, {"point": "the products' complex", "molecules": "SiH₆NO₃F + H₂PO₄⁻ + SiH₆N⁺ + 2 H₂O", "free_energy_at_25_C_kJ_per_mol": {"ωB97M-V": -86.8, "PBE0-D3(BJ)": -85.8, "r²SCAN-D4": -93.4, "LC-ωPBE-D3(BJ)": -88.1, "ωB97M-V in C-PCM": -82.4}, "energy_without_thermal_terms_by_ωB97M-V_kJ_per_mol": -174.0, "centre": "Si2", "centre's_charge": 1.91, "centre's_neighbours": [{"atoms": "Si2–N5", "group": "NH₃(Si), which leaves", "length_ang": 5.49, "bond_order": 0, "charge": -0.81, "hydrogen_bonds_accepted": 0}, {"atoms": "Si2–N1", "group": "NH₃", "length_ang": 1.926, "bond_order": 0.45, "charge": -0.78, "hydrogen_bonds_accepted": 0}, {"atoms": "Si2–O3", "group": "OH", "length_ang": 1.685, "bond_order": 0.66, "charge": -0.88, "hydrogen_bonds_accepted": 1}, {"atoms": "Si2–O4", "group": "OH", "length_ang": 1.674, "bond_order": 0.69, "charge": -0.89, "hydrogen_bonds_accepted": 1}, {"atoms": "Si2–F7", "group": "F", "length_ang": 1.709, "bond_order": 0.51, "charge": -0.64, "hydrogen_bonds_accepted": 0}, {"atoms": "Si2–O13", "group": "OH", "length_ang": 1.667, "bond_order": 0.72, "charge": -0.92, "hydrogen_bonds_accepted": 0}]}], "another_path": {"mechanism": "associative: the centre takes a new group, and the bond breaks afterwards", "points": ["the reactants' complex", {"point": "saddle 6", "what": "Between the two ends of its descents, Si2–F7 forms.", "unstable_mode_per_cm": "105i", "that_mode_mostly_changes": ["Si2–F7"], "free_energy_at_25_C_kJ_per_mol": {"ωB97M-V": 16.3, "PBE0-D3(BJ)": 13.4, "r²SCAN-D4": 5.2, "LC-ωPBE-D3(BJ)": 15.7, "ωB97M-V in C-PCM": 20.8}, "energy_without_thermal_terms_by_ωB97M-V_kJ_per_mol": -63.5, "centre": "Si2", "centre's_charge": 1.86, "centre's_neighbours": [{"atoms": "Si2–N5", "group": "NH(Si), which leaves", "length_ang": 1.688, "bond_order": 0.85, "charge": -1.18, "hydrogen_bonds_accepted": 0}, {"atoms": "Si2–N1", "group": "NH₃", "length_ang": 1.846, "bond_order": 0.55, "charge": -0.79, "hydrogen_bonds_accepted": 0, "angle_from_the_leaving_atom": 103}, {"atoms": "Si2–O3", "group": "OH", "length_ang": 1.652, "bond_order": 0.73, "charge": -0.88, "hydrogen_bonds_accepted": 1, "angle_from_the_leaving_atom": 121}, {"atoms": "Si2–O4", "group": "OH", "length_ang": 1.627, "bond_order": 0.77, "charge": -0.9, "hydrogen_bonds_accepted": 1, "angle_from_the_leaving_atom": 115}, {"atoms": "Si2–F7", "group": "F", "length_ang": 2.49, "bond_order": 0.11, "charge": -0.64, "hydrogen_bonds_accepted": 1, "angle_from_the_leaving_atom": 79}]}, {"point": "intermediate 6", "what": "an adduct", "molecules": "Si₂H₉N₂O₂F + H₃PO₄ + 3 H₂O", "free_energy_at_25_C_kJ_per_mol": {"ωB97M-V": -47.6, "PBE0-D3(BJ)": -47.6, "r²SCAN-D4": -52.9, "LC-ωPBE-D3(BJ)": -48.9, "ωB97M-V in C-PCM": -38.2}, "energy_without_thermal_terms_by_ωB97M-V_kJ_per_mol": -132.6, "centre": "Si2", "centre's_charge": 1.86, "centre's_neighbours": [{"atoms": "Si2–N5", "group": "NH(Si), which leaves", "length_ang": 1.722, "bond_order": 0.77, "charge": -1.19, "hydrogen_bonds_accepted": 0}, {"atoms": "Si2–N1", "group": "NH₃", "length_ang": 1.953, "bond_order": 0.44, "charge": -0.77, "hydrogen_bonds_accepted": 0, "angle_from_the_leaving_atom": 91}, {"atoms": "Si2–O3", "group": "OH", "length_ang": 1.67, "bond_order": 0.72, "charge": -0.92, "hydrogen_bonds_accepted": 0, "angle_from_the_leaving_atom": 124}, {"atoms": "Si2–O4", "group": "OH", "length_ang": 1.707, "bond_order": 0.62, "charge": -0.85, "hydrogen_bonds_accepted": 2, "angle_from_the_leaving_atom": 118}, {"atoms": "Si2–F7", "group": "F", "length_ang": 1.716, "bond_order": 0.49, "charge": -0.63, "hydrogen_bonds_accepted": 0, "angle_from_the_leaving_atom": 92}]}, {"point": "saddle 7", "what": "Between the two ends of its descents, H20 moves from O13 to N5.", "unstable_mode_per_cm": "972i", "that_mode_mostly_changes": ["N5–H20", "O13–H20"], "free_energy_at_25_C_kJ_per_mol": {"ωB97M-V": -19.1, "PBE0-D3(BJ)": -25.8, "r²SCAN-D4": -32.3, "LC-ωPBE-D3(BJ)": -24.6, "ωB97M-V in C-PCM": -4.5}, "energy_without_thermal_terms_by_ωB97M-V_kJ_per_mol": -100.5, "centre": "Si2", "centre's_charge": 1.88, "centre's_neighbours": [{"atoms": "Si2–N5", "group": "NH(Si), which leaves", "length_ang": 1.806, "bond_order": 0.61, "charge": -1.07, "hydrogen_bonds_accepted": 1}, {"atoms": "Si2–N1", "group": "NH₃", "length_ang": 1.92, "bond_order": 0.47, "charge": -0.78, "hydrogen_bonds_accepted": 0, "angle_from_the_leaving_atom": 90}, {"atoms": "Si2–O3", "group": "OH", "length_ang": 1.66, "bond_order": 0.75, "charge": -0.91, "hydrogen_bonds_accepted": 0, "angle_from_the_leaving_atom": 119}, {"atoms": "Si2–O4", "group": "OH", "length_ang": 1.677, "bond_order": 0.69, "charge": -0.86, "hydrogen_bonds_accepted": 1, "angle_from_the_leaving_atom": 117}, {"atoms": "Si2–F7", "group": "F", "length_ang": 1.712, "bond_order": 0.5, "charge": -0.62, "hydrogen_bonds_accepted": 0, "angle_from_the_leaving_atom": 90}], "other_changing_bonds": [{"atoms": "N5–H20", "length_ang": 1.3, "bond_order": 0.42}, {"atoms": "O13–H20", "length_ang": 1.222, "bond_order": 0.42}]}, "intermediate 5", "held point 1", "the products' complex"]}, "net_reaction": {"about": "That bond's reaction with the neutral reagent, between separate molecules in the continuum with no explicit water, each at 1 mol/L but for water, which is pure. Against eight measured equilibria, ωB97M-V's net reactions are 28 kJ/mol (109%) too favourable for the four in which HF replaces a borate's OH, and 6 (47%) off on average for the rest. Against the NBS tables (Wagman et al., J. Phys. Chem. Ref. Data 11, Suppl. 2, 1982), ωB97M-V in SMD hydrates a lone HF 14 kJ/mol (43%) too weakly, and a water 4 kJ/mol (16%) too strongly, which by itself makes the side with HF too high.", "smiles": "F + N[Si](O)(O)N[SiH3] >> N[SiH3] + N[Si](O)(O)F", "free_energy_at_25_C_kJ_per_mol": {"ωB97M-V": -77.0, "PBE0-D3(BJ)": -72.2, "r²SCAN-D4": -81.1, "LC-ωPBE-D3(BJ)": -72.1, "CCSD(T)": -75.2, "ωB97M-V in C-PCM": -79.0}, "energy_without_thermal_terms_by_ωB97M-V_kJ_per_mol": -68.4}, "other_saddles_or_held_points": {"about": "These are the structures' own B3LYP-D4 energies, with no thermal terms, above the reactants' complex. None is on the paths above.", "list": [{"between": ["intermediate 5", "intermediate 3"], "is_a_saddle": true, "energy_kJ_per_mol": 12.7, "changing_bonds_ang": ["Si–O 2.77"]}]}, "starts_in_the_search": 9441, "series": ["Si–NHSiH₃, with NH₂ or OH on the centre, in which what changes is the number of OH groups on the centre", "Si(NH₂)(OH)₂–NHSiH₃ with each etchant"], "structures_ang": {"the separate cluster": ["N 1.125 -1.254 0.279", "Si 0.935 0.319 -0.343", "O 1.594 0.679 -1.817", "O 1.819 1.352 0.594", "N -0.753 0.600 -0.397", "Si -1.995 -0.100 0.591", "H 2.022 -1.561 0.650", "H 0.606 -2.039 -0.111", "H 1.221 0.232 -2.591", "H 1.634 1.355 1.545", "H -1.071 1.319 -1.048", "H -1.664 -0.005 2.036", "H -2.218 -1.538 0.284", "H -3.253 0.641 0.328"], "the reactants' complex": ["N -0.051 1.133 -0.761", "Si 0.793 -0.375 -1.375", "O 1.386 -1.092 -0.050", "O -0.370 -1.241 -2.090", "N 1.967 0.074 -2.506", "Si 1.807 0.464 -4.196", "F 0.973 2.386 1.488", "O -3.094 0.669 3.309", "P -1.785 0.627 2.409", "O -1.027 1.940 2.732", "O -0.896 -0.550 2.928", "O -2.211 0.478 0.985", "O -0.492 -2.561 1.417", "O 2.491 0.298 1.840", "O -2.408 -1.794 -0.447", "H 0.503 1.681 -0.063", "H -0.303 1.777 -1.521", "H 1.867 -0.569 0.675", "H 1.987 1.153 1.760", "H 2.925 0.080 -2.147", "H 2.745 1.561 -4.535", "H 2.105 -0.695 -5.076", "H 0.408 0.893 -4.430", "H -1.244 -2.554 0.785", "H -2.941 0.716 4.270", "H -0.118 2.141 2.182", "H -0.933 0.899 -0.251", "H -1.185 -1.480 -1.567", "H 0.255 -2.194 0.891", "H -3.298 -2.043 -0.738", "H 3.420 0.523 1.676", "H -0.779 -1.380 2.320", "H -2.500 -0.964 0.086"], "saddle 1": ["N -2.689 -2.155 0.033", "Si -1.073 -1.280 0.182", "O -0.310 -1.881 -1.122", "O -1.605 0.247 0.074", "N -0.443 -1.771 1.686", "Si 1.085 -2.559 2.040", "F -0.234 2.863 -2.368", "O 2.092 1.640 1.554", "P 1.638 1.272 0.086", "O 0.332 2.034 -0.223", "O 2.828 1.891 -0.742", "O 1.489 -0.208 -0.101", "O -2.516 1.195 -2.537", "O 0.251 0.768 3.215", "O 2.267 2.181 -3.281", "H -3.181 -1.914 -0.839", "H -2.581 -3.179 0.035", "H 2.265 1.351 -3.782", "H -0.931 0.985 0.018", "H -1.150 -1.904 2.416", "H 1.647 -3.154 0.810", "H 0.804 -3.624 3.034", "H 2.067 -1.620 2.630", "H 0.036 2.499 -1.402", "H 1.322 2.424 -3.178", "H -3.338 -1.930 0.799", "H 0.564 -1.452 -1.230", "H -2.370 0.789 -1.662", "H -1.768 1.817 -2.616", "H 1.423 1.335 2.245", "H -0.493 1.390 3.245", "H 2.660 1.957 -1.739", "H -0.088 -0.006 2.720"], "intermediate 1": ["N -1.992 -1.057 0.362", "Si -0.206 -0.398 0.907", "O 0.378 -0.608 -0.656", "O -0.988 1.059 1.195", "N -0.089 -1.647 2.082", "Si 1.215 -1.945 3.184", "F -1.178 -1.486 -2.664", "O 3.862 0.663 1.835", "P 2.756 0.640 0.856", "O 2.628 2.058 0.162", "O 3.026 -0.416 -0.307", "O 1.373 0.271 1.443", "O 0.889 1.910 -1.846", "O -2.702 0.351 -2.827", "O -1.827 2.270 -1.213", "H -2.638 -1.058 1.158", "H -2.426 -0.465 -0.352", "H -0.172 -1.037 -1.348", "H -0.417 1.743 1.576", "H -0.859 -2.310 2.162", "H 2.502 -2.231 2.501", "H 0.831 -3.154 3.960", "H 1.444 -0.838 4.146", "H 1.994 2.091 -0.615", "H -1.683 1.887 -0.319", "H -1.985 -2.012 -0.011", "H 2.162 -0.691 -0.709", "H 1.279 1.942 -2.734", "H 0.698 0.962 -1.670", "H -2.728 0.727 -3.722", "H -1.839 -0.684 -2.765", "H -0.912 2.372 -1.552", "H -2.396 1.093 -2.219"], "saddle 2": ["N -2.486 -1.729 -1.463", "Si -0.918 -0.572 -1.158", "O -0.277 -1.330 -2.493", "O -1.968 0.687 -1.194", "N -0.624 -1.364 0.435", "Si 0.721 -2.534 0.562", "F -1.259 3.135 -0.586", "O 1.908 1.292 0.978", "P 1.582 1.431 -0.478", "O 1.113 2.859 -0.888", "O 2.938 1.187 -1.270", "O 0.550 0.421 -0.982", "O 3.793 -0.435 2.020", "O -0.236 0.396 2.206", "O -1.867 2.419 1.874", "H -2.913 -1.514 -2.370", "H -2.258 -2.729 -1.481", "H -2.807 2.182 1.876", "H -1.650 1.607 -1.011", "H -1.471 -1.823 0.791", "H 1.928 -1.920 -0.020", "H 0.370 -3.775 -0.164", "H 0.917 -2.827 1.998", "H 0.069 3.031 -0.761", "H -1.677 2.738 0.953", "H -3.223 -1.600 -0.762", "H 0.599 -1.008 -2.752", "H 3.122 0.157 1.609", "H 3.885 -1.166 1.392", "H 0.629 0.798 1.895", "H -0.917 1.140 2.105", "H 2.872 1.269 -2.238", "H -0.443 -0.421 1.376"], "intermediate 2": ["N -0.583 -0.201 -1.803", "Si -0.129 0.658 -0.111", "O 1.448 0.179 -0.200", "O -0.670 2.124 -0.603", "N 0.285 1.490 1.617", "Si -1.000 2.543 2.338", "F 1.272 -3.600 -0.685", "O -2.775 -2.170 1.408", "P -1.370 -1.900 1.003", "O -0.855 -2.664 -0.213", "O -0.419 -2.166 2.248", "O -1.205 -0.347 0.683", "O 2.122 -1.534 1.875", "O 2.307 -1.508 -2.075", "O -1.858 2.404 -3.015", "H -1.533 0.031 -2.109", "H 0.041 0.041 -2.579", "H 1.772 -0.390 -0.952", "H -1.088 2.241 -1.493", "H 0.544 0.742 2.273", "H -0.789 3.908 1.821", "H -0.811 2.506 3.805", "H -2.320 2.002 1.974", "H 0.343 -3.184 -0.431", "H -2.462 3.164 -3.030", "H -0.557 -1.223 -1.684", "H 0.558 -1.957 2.119", "H 2.482 -1.050 2.634", "H 2.036 -0.866 1.157", "H 3.275 -1.548 -2.108", "H 2.028 -2.341 -1.632", "H -1.232 2.574 -3.737", "H 1.146 2.040 1.503"], "saddle 3": ["N 0.007 0.026 -2.670", "Si 0.376 0.526 -0.843", "O 1.938 0.834 -1.346", "O -0.365 2.019 -0.892", "N 0.884 0.503 1.024", "Si 0.020 1.682 2.086", "F 1.251 -1.780 -0.835", "O -3.062 -1.457 -1.303", "P -1.833 -1.689 -0.493", "O -0.864 -2.768 -1.034", "O -2.258 -2.078 0.986", "O -0.983 -0.393 -0.335", "O 3.769 1.028 0.750", "O -3.038 1.420 -1.669", "O -0.015 -1.995 2.426", "H -0.990 0.048 -2.907", "H 0.482 0.667 -3.313", "H 2.649 0.916 -0.680", "H -1.332 1.954 -1.054", "H 0.699 -0.444 1.397", "H 0.527 3.031 1.774", "H 0.367 1.316 3.478", "H -1.431 1.551 1.870", "H 0.229 -2.374 -0.943", "H -0.091 -1.880 3.387", "H 0.351 -0.914 -2.889", "H -1.473 -2.112 1.605", "H 4.193 1.886 0.909", "H 4.482 0.373 0.813", "H -3.126 0.449 -1.546", "H -3.794 1.799 -1.197", "H 0.531 -2.789 2.309", "H 1.902 0.644 1.138"], "intermediate 3": ["N 2.030 0.574 0.881", "Si 0.908 0.701 -0.708", "O -0.150 0.610 -2.104", "O 0.790 2.420 -0.490", "N 1.149 -1.258 -0.833", "Si 0.045 -2.164 -1.931", "F 2.306 0.852 -1.666", "O -2.334 1.758 1.398", "P -1.991 0.576 0.419", "O -2.407 1.054 -1.030", "O -2.729 -0.638 0.867", "O -0.455 0.392 0.380", "O -1.420 -2.888 1.581", "O 1.111 -2.025 2.016", "O -0.880 3.846 0.966", "H 1.808 -0.241 1.472", "H 3.027 0.522 0.650", "H 0.191 1.044 -2.898", "H -0.212 3.378 0.383", "H 1.103 -1.670 0.118", "H -1.355 -1.857 -1.601", "H 0.305 -3.599 -1.659", "H 0.403 -1.870 -3.331", "H 1.905 1.410 1.458", "H 1.432 2.919 -1.013", "H 2.116 -1.425 -1.136", "H -1.319 4.493 0.393", "H -1.891 -3.245 2.348", "H -1.920 -2.069 1.327", "H 1.670 -2.787 2.224", "H 0.188 -2.383 1.941", "H -1.812 2.621 1.235", "H -1.609 0.949 -1.658"], "saddle 4": ["N 1.689 0.307 -2.077", "Si 0.364 1.045 -0.858", "O -0.900 0.595 -1.887", "O 0.512 2.625 -1.488", "N -0.832 1.539 0.595", "Si -1.248 3.287 0.727", "F 1.636 1.328 0.221", "O -0.608 -2.739 1.235", "P -0.522 -2.089 -0.107", "O -1.794 -1.723 -0.816", "O 0.358 -3.078 -1.024", "O 0.387 -0.758 -0.005", "O 1.501 -2.971 2.863", "O 2.414 -1.106 1.279", "O -3.387 0.065 0.507", "H 2.624 0.692 -1.909", "H 1.444 0.524 -3.047", "H -1.375 -0.229 -1.652", "H -0.092 2.797 -2.224", "H -0.412 1.223 1.477", "H -2.158 3.404 1.892", "H -0.023 4.066 0.978", "H -1.961 3.694 -0.497", "H 2.192 -1.811 1.967", "H -3.984 0.473 -0.139", "H 1.772 -0.712 -2.016", "H -1.723 1.008 0.526", "H 1.925 -3.835 2.746", "H 0.445 -2.787 -1.948", "H 1.367 -0.908 0.625", "H 0.685 -2.994 2.294", "H -2.919 -0.647 0.008", "H 2.625 -0.286 1.755"], "intermediate 4": ["N 1.639 0.355 -2.118", "Si 0.360 1.224 -0.959", "O -0.912 0.629 -1.871", "O 0.488 2.754 -1.637", "N -0.795 1.666 0.528", "Si -1.337 3.386 0.637", "F 1.632 1.427 0.106", "O -0.641 -2.818 1.274", "P -0.503 -2.141 -0.049", "O -1.738 -1.724 -0.795", "O 0.399 -3.114 -0.957", "O 0.388 -0.800 0.094", "O 1.527 -3.331 2.799", "O 2.483 -1.137 1.537", "O -3.269 0.090 0.582", "H 2.573 0.771 -2.051", "H 1.345 0.420 -3.097", "H -1.329 -0.213 -1.584", "H -0.116 2.925 -2.373", "H -0.321 1.407 1.401", "H -2.237 3.461 1.810", "H -0.156 4.243 0.843", "H -2.079 3.706 -0.595", "H 2.259 -1.941 2.078", "H -3.921 0.475 -0.023", "H 1.743 -0.643 -1.908", "H -1.652 1.074 0.509", "H 1.934 -4.165 2.516", "H 0.529 -2.799 -1.868", "H 1.227 -0.900 0.681", "H 0.706 -3.240 2.249", "H -2.836 -0.632 0.068", "H 2.612 -0.418 2.175"], "saddle 5": ["N 1.406 -0.016 -2.887", "Si 0.591 1.098 -1.553", "O 2.020 1.137 -0.698", "O 0.446 2.496 -2.407", "N -0.403 1.604 0.047", "Si -1.534 3.005 -0.089", "F -0.777 0.249 -1.924", "O -0.879 -2.777 -0.041", "P 0.575 -2.643 -0.391", "O 0.986 -2.634 -1.832", "O 1.304 -3.853 0.397", "O 1.181 -1.310 0.252", "O -1.518 0.000 3.374", "O 0.979 -0.897 2.813", "O -2.144 -0.589 0.822", "H 2.385 0.229 -3.062", "H 0.912 0.026 -3.784", "H 2.204 0.314 -0.212", "H 1.144 3.163 -2.327", "H 0.266 1.779 0.806", "H -2.321 3.048 1.163", "H -0.723 4.228 -0.237", "H -2.411 2.764 -1.250", "H -1.881 -0.239 2.484", "H -1.711 -1.424 0.486", "H 1.375 -1.014 -2.580", "H -0.965 0.779 0.352", "H 0.074 -0.597 3.093", "H 2.252 -3.930 0.196", "H 1.043 -1.186 1.248", "H -2.006 -0.547 4.008", "H -3.022 -0.556 0.415", "H 1.150 -1.707 3.317"], "intermediate 5": ["N -0.169 2.375 2.483", "Si -0.704 1.177 1.059", "O 0.405 1.909 0.085", "O -0.282 -0.090 2.005", "N -1.445 0.077 -0.363", "Si -2.498 0.861 -1.602", "F -2.206 1.825 1.216", "O 0.705 -1.473 -1.500", "P 1.274 -2.281 -0.362", "O 1.600 -3.779 -0.827", "O 0.387 -2.416 0.851", "O 2.715 -1.742 0.041", "O 0.926 1.046 -2.387", "O -2.356 -2.495 0.750", "O 2.939 0.804 0.700", "H -0.319 3.361 2.246", "H -0.686 2.198 3.351", "H 0.541 1.633 -0.864", "H -0.090 -0.977 1.600", "H -1.988 -0.690 0.083", "H -2.028 2.244 -1.808", "H -3.879 0.832 -1.082", "H -2.386 0.073 -2.847", "H -2.680 -3.062 0.035", "H 1.021 0.087 -2.156", "H 2.118 -3.840 -1.648", "H 0.825 2.273 2.709", "H -0.677 -0.447 -0.834", "H 1.812 1.347 -2.637", "H 2.769 -0.760 0.264", "H -1.376 -2.615 0.748", "H 2.110 1.294 0.507", "H 3.625 1.253 0.182"], "held point 1": ["N -0.018 2.024 2.376", "Si -0.997 1.262 1.048", "O -0.340 1.839 -0.279", "O -1.010 -0.293 1.387", "N -2.666 -0.430 -1.409", "Si -4.159 -0.909 -0.698", "F -2.442 1.902 1.315", "O 2.032 -1.085 -1.406", "P 1.422 -2.032 -0.403", "O 1.778 -3.550 -0.768", "O -0.077 -1.991 -0.265", "O 2.126 -1.862 1.016", "O 0.375 0.729 -2.483", "O 2.382 0.662 1.878", "O 3.205 1.244 -0.595", "H 0.065 3.046 2.294", "H -0.381 1.829 3.319", "H -0.135 1.356 -1.151", "H -0.655 -0.993 0.735", "H -1.839 -1.013 -1.276", "H -5.106 0.232 -0.783", "H -3.913 -1.259 0.721", "H -4.832 -2.083 -1.331", "H 2.743 1.010 1.015", "H 0.962 -0.012 -2.174", "H 2.716 -3.698 -0.980", "H 0.953 1.622 2.327", "H -2.670 -0.030 -2.346", "H -0.322 0.311 -3.010", "H 2.196 -0.923 1.361", "H 3.103 0.743 2.521", "H 2.687 1.950 -1.011", "H 2.815 0.404 -0.943"], "the products' complex": ["N 1.125 1.090 1.767", "Si 2.640 1.320 0.600", "O 3.074 -0.263 0.981", "O 1.550 1.576 -0.644", "N -1.718 -0.326 -2.305", "Si -3.386 -0.975 -1.982", "F 3.990 1.505 -0.433", "O 1.612 -2.492 0.710", "P 0.093 -2.272 0.266", "O -0.556 -3.698 0.626", "O -0.019 -2.141 -1.226", "O -0.512 -1.180 1.107", "O 3.114 2.574 1.591", "O -2.403 0.741 1.240", "O -1.183 2.009 -0.876", "H 0.529 0.279 1.512", "H 1.420 0.947 2.737", "H 3.919 -0.537 0.592", "H 1.955 1.743 -1.508", "H -1.531 -0.179 -3.305", "H -3.588 -2.081 -2.937", "H -3.377 -1.437 -0.584", "H -4.330 0.136 -2.207", "H -0.992 -1.010 -1.936", "H -1.607 1.679 -0.048", "H -0.594 -3.885 1.579", "H -1.768 -0.018 1.209", "H 2.132 -1.647 0.823", "H 3.934 3.011 1.318", "H 0.519 1.916 1.767", "H -2.296 1.126 2.122", "H -0.216 1.893 -0.737", "H -1.531 0.594 -1.818"], "saddle 6": ["N 1.776 -2.066 0.318", "Si 1.232 -0.437 -0.356", "O 1.417 0.412 1.049", "O -0.318 -0.733 -0.751", "N 2.269 -0.197 -1.667", "Si 2.382 1.080 -2.852", "F 0.799 1.957 -0.890", "O -0.577 0.577 2.954", "P -1.973 0.453 2.180", "O -1.938 -0.784 1.311", "O -3.000 0.275 3.391", "O -2.346 1.741 1.507", "O -1.545 2.388 -0.850", "O -2.052 0.441 -2.535", "O -0.251 -2.800 2.126", "H 2.704 -2.036 0.759", "H 1.094 -2.398 1.048", "H 1.358 1.368 0.849", "H -2.901 -0.023 -2.467", "H 2.923 -0.963 -1.841", "H 3.015 2.324 -2.359", "H 3.295 0.518 -3.887", "H 1.096 1.381 -3.518", "H -0.469 2.222 -0.861", "H 0.201 0.454 2.355", "H -1.899 1.706 -1.502", "H 1.814 -2.800 -0.400", "H -0.984 -0.760 0.001", "H -1.880 2.121 0.078", "H -0.923 -2.107 1.915", "H -1.410 -0.115 -2.035", "H -2.902 -0.559 3.882", "H -0.007 -2.638 3.050"], "intermediate 6": ["N 2.089 0.433 0.416", "Si 1.594 0.664 -1.459", "O 3.172 1.153 -1.705", "O 0.490 1.846 -0.913", "N 1.064 -0.971 -1.561", "Si 0.296 -1.730 -2.914", "F 1.156 0.960 -3.091", "O -1.717 0.894 0.266", "P -1.606 0.587 1.810", "O -2.881 0.010 2.304", "O -1.240 1.913 2.555", "O -0.346 -0.335 2.010", "O 0.614 3.304 1.428", "O -0.653 -2.784 1.322", "O -3.315 -2.653 1.802", "H 2.481 1.294 0.810", "H 1.296 0.166 1.018", "H 3.374 1.400 -2.619", "H 0.100 2.366 -1.634", "H -0.447 -1.312 1.702", "H -0.964 -1.056 -3.321", "H -0.040 -3.115 -2.491", "H 1.167 -1.814 -4.114", "H 2.809 -0.287 0.530", "H -0.884 1.242 -0.168", "H 1.155 -1.567 -0.740", "H -3.898 -2.737 1.032", "H 0.354 4.228 1.292", "H -0.501 2.487 2.137", "H -0.461 -2.934 0.383", "H -1.639 -2.869 1.411", "H 0.633 2.899 0.528", "H -3.254 -1.682 1.975"], "saddle 7": ["N -0.169 -1.684 -0.420", "Si 1.494 -0.799 -0.047", "O 2.268 -2.142 -0.640", "O 0.951 0.453 -1.021", "N 1.075 -0.728 1.709", "Si 2.328 -0.321 2.918", "F 2.960 0.029 0.264", "O -1.355 1.773 -1.315", "P -2.724 0.979 -1.008", "O -3.015 0.135 -2.337", "O -2.461 0.025 0.142", "O -3.814 1.983 -0.860", "O -0.857 0.861 2.020", "O -1.045 -1.499 -3.213", "O -0.431 3.271 0.929", "H -0.228 -2.614 0.005", "H -1.001 -1.146 -0.113", "H 3.236 -2.095 -0.630", "H 1.585 1.179 -1.117", "H 0.106 0.124 1.859", "H 3.538 -1.154 2.754", "H 1.710 -0.607 4.234", "H 2.637 1.118 2.817", "H 0.584 -1.581 2.005", "H -1.379 -2.256 -3.719", "H -2.289 -0.482 -2.627", "H 0.496 3.516 0.780", "H -0.533 1.214 -1.231", "H -1.546 0.548 1.346", "H -0.301 -1.809 -1.436", "H -0.753 2.956 0.059", "H -0.453 -1.030 -3.823", "H -0.614 1.781 1.715"]}, "run_times": ["search by a learned potential (OrbMol-v2) plus a model of solvation (33 atoms): 939 s on 32 vCPUs (AMD EPYC).", "convergence of saddles, with the descents to their ends, by B3LYP-D4 in C-PCM water, in PySCF, 8 runs (33 atoms): 840 to 1,854 s each on 16 vCPUs (AMD EPYC, Intel Xeon).", "relaxation of the lowest candidates by B3LYP-D4 in C-PCM water, in PySCF, 9 runs (33 atoms): 64 to 997 s each on 16 vCPUs (AMD EPYC, Intel Xeon).", "vibrations by B3LYP-D4 in C-PCM water, in PySCF, 16 runs (33 atoms): 969 to 2,073 s each on 32 vCPUs (AMD EPYC, Intel Xeon).", "def2-TZVPD single points in PySCF, in four functionals in SMD water, and in ωB97M-V also in C-PCM and a vacuum, 17 runs (33 atoms): 889 to 1,607 s each on 8 vCPUs (AMD EPYC, Intel Xeon).", "search by a learned potential (OrbMol-v2) plus a model of solvation, 2 runs (14 to 19 atoms): 58 to 689 s each on 16 vCPUs (AMD EPYC, Intel Xeon).", "relaxation of the lowest candidates by B3LYP-D4 in C-PCM water, in PySCF, 4 runs (2 to 14 atoms): 12 to 165 s each on 4 vCPUs (AMD EPYC).", "vibrations by B3LYP-D4 in C-PCM water, in PySCF, 2 runs (14 to 19 atoms): 113 to 299 s each on 16 vCPUs (AMD EPYC).", "relaxation of the lowest candidates by B3LYP-D4 in C-PCM water, in PySCF (19 atoms): 320 s on 8 vCPUs (AMD EPYC).", "search by a learned potential (OrbMol-v2) plus a model of solvation, 3 runs (2 to 9 atoms): 11 to 216 s each on 4 vCPUs (AMD EPYC).", "vibrations by B3LYP-D4 in C-PCM water, in PySCF, 3 runs (2 to 9 atoms): 7 to 91 s each on 4 vCPUs (AMD EPYC).", "def2-TZVPD single points in PySCF, in four functionals in SMD water, and in ωB97M-V also in C-PCM and a vacuum, 5 runs (2 to 19 atoms): 11 to 360 s each on 4 vCPUs (AMD EPYC)."]}